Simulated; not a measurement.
{"fragment": "O2", "formula": "O2", "covered_by": "O*, 18 in the cell, or 16.9 a nm²", "face": "Rh(211)", "about": "Part of a network of reactions for the thermal atomic layer deposition of Rh on itself. The slab was cut from the crystal at rev-vdW-DF2's lattice (a = 3.811 Å), and is 8.4 Å thick, with its lowest 50% of atoms held. It has (111) terraces three atoms wide, between (100) steps. In rev-vdW-DF2's tests of this slab with Cl, CO and an adatom, a finer k-mesh than the energies' moved an energy of adsorption by up to 0.02 eV (1.3%), a wider cell (where the site was the same) by 0.006 eV (0.4%), and more held layers by 0.03 eV (1.7%), where the percentages are of those energies' mean size. The clean slab has no moment in rev-vdW-DF2, but r²SCAN+rVV10 has a magnetic state that is 2 meV an atom lower, which isn't used.", "method": "Plane-wave PAW DFT in our DFT code. rev-vdW-DF2 made the structures and vibrations, from starts that learned potentials proposed, and r²SCAN+rVV10, optB88-vdW and RPBE are single points on those structures. optB88-vdW is close kin to rev-vdW-DF2, so their agreement shows little. RPBE has no dispersion, so it binds large fragments too weakly, to the slab and to each other. A star marks what is adsorbed. Energies are electronic, with no zero-point energy unless they say so. PET-MAD ran with D3 dispersion. The slab is Rh72, with its lowest 36 atoms held, in a cell of 1.07 nm² by 25 Å, with a dipole correction. Its k-mesh is 2×2 shifted for structures and 3×3 for energies, which are extrapolated from a Gaussian smearing of 0.2 eV. Each energy had a search for lower electronic states. rev-vdW-DF2's also tested for a magnet, and the other methods have spin only where it found one. In a bond or a structure the slab's atoms are marked (s) and the layer's (l), and z is from the slab's highest atom under the layer alone. Atoms count as bonded within 1.22 times the sum of their covalent radii plus 0.1 Å, and hollows of different stacking aren't told apart. Wavenumbers are with the slab held still, so by the reduced mass the stretch of a bond to one of its atoms is too low, by up to about half where that atom is much the lighter. The layer is held still too, so the stretch of a heavy atom's bond to one of its light atoms can be several times too low. The layer's copies are spectators, and whatever the equation names is added to them. Every structure has that same count, which stay whole on the slab but are arranged anew, and its energy is taken against the layer alone, as its own search arranged it, which needn't be the lowest way. What is added can squeeze the spectators into the rest of a small cell, which can cost more than on a wide face at this coverage. Only a metal atom that is added, bare or in a complex, may bond to spectators, and not if one of its ligands is their like. Any other bond to one counts as another species, and so as another step. Whether such a layer would form, or last at a process's temperature, isn't tested here.", "the_layer_alone_in_rev-vdW-DF2": {"copies_by_their_bonds": {"O to 4 Rh": 6, "O to 3 Rh": 6, "O to 2 Rh": 6}, "copies_under_a_slab_atom": 5, "it_rebuilds_the_face": "It moves atoms of the slab by up to about 1.6 Å."}, "known_errors": ["Against 9 binding energies of H, O and small molecules on Ru, Rh and Ir, derived from measurements, the mean absolute error was 0.33 eV (29% of the mean size) in rev-vdW-DF2, 0.49 (43%) in r²SCAN+rVV10, 0.33 (29%) in optB88-vdW and 0.29 (25%) in RPBE. In rev-vdW-DF2, all of them were too strong. RPBE's error is mostly that of NH₃ and two alkanes, which it binds too weakly or not at all. In rev-vdW-DF2, 7 differences between them of over 0.2 eV (0.61 on average) were 25% off, and 100% had the right sign. So rev-vdW-DF2 missed our pass mark (0.2 eV and 25%, with differences under 50% off and 85% right in sign). Trends between faces are barely tested. No measured case had a halogen, a precursor or a large ligand, or was on Mo or a compound.", "That check is of clean faces. Among spectators only two values were checked, water's binding among O on Ru and CO's barrier to burning among O on Rh (with 0.44 of a layer, against the measured 0.5), and the mean absolute error was 0.18 eV (20% of the mean size) in rev-vdW-DF2, 0.33 (37%) in r²SCAN+rVV10, 0.18 (21%) in optB88-vdW and 0.27 (30%) in RPBE. These are too few for a pass.", "A lower arrangement may exist. A fragment that is no step's reactant has seldom had such a start.", "Of 161 random states and tops on covered faces, a search twice as long from another seed found one lower by over 0.1 eV for 29 (18%), by 1.12 eV at most, and only a higher one for 25. It found one for 1 of the 2 that had none.", "In 14 random cases with no spin in the narrower cells, VASP's r²SCAN+rVV10 gave the saddles' heights over their two ends within 0.008 eV of this program's on average (1.0% of their mean size), and 0.04 eV at worst."], "search": "The learned potential PET-MAD relaxed 56 starts, and then 48 changes to the lowest. The starts brought the free molecule down onto the layer or into a hole in it, or took its poses from the clean face, so a lower form may lie behind a barrier. Some were set aside, as two spectators came within bonding distance (21 starts); one of the slab's atoms left its site (5 starts); it bonded to a spectator (1 start). Another learned potential relaxed the lowest again. DFT relaxed 5 of the proposed structures.", "reaction": "O2(g) → O2*", "its_energy_eV": {"covered": {"rev-vdW-DF2": -1.65, "r²SCAN+rVV10": -2.27, "optB88-vdW": -1.87, "RPBE": 0.05, "range": "2.32 eV, 159% of their mean size (0.62 eV without RPBE)", "signs": "differ, but only by RPBE's"}, "clean": {"rev-vdW-DF2": -2.22, "r²SCAN+rVV10": -2.15, "optB88-vdW": -2.24, "RPBE": -1.64}}, "rise_from_the_clean_face_eV": {"rev-vdW-DF2": 0.57, "r²SCAN+rVV10": -0.12, "optB88-vdW": 0.38, "RPBE": 1.69, "range": "1.81 eV, 262% of their mean size (0.69 eV without RPBE)", "signs": "differ"}, "in_rev-vdW-DF2": {"bonded": "O to 1 Rh (×2)", "bonded_on_the_clean_face": "O to 1 Rh (×2)", "bonds_to_the_slab_Å": {"O1–Rh(s)": [1.92], "O2–Rh(s)": [1.93]}, "own_bonds_Å": {"O1–O2": 1.34}, "bader_charge_e": -0.53, "bader_charges_e": {"O1": -0.28, "O2": -0.25}, "work_function_eV": {"the_layer_alone": 6.99, "with_it": 6.51}, "moment_of_the_cell_μB": 0.82, "wavenumbers_cm-1": "130 267 334 443 618 929", "to_the_nearest_spectators_Å": ["O1–O(l) 2.77", "O1–O(l) 2.87", "O2–O(l) 2.90"], "structure_Å": "O1 0.00 0.00 0.84; O2 -1.19 0.62 0.93; Rh(s) 0.50 -1.16 -0.61; Rh(s) -2.37 0.61 -0.59; O(l) 2.26 -1.49 0.30; O(l) -1.16 -0.78 -1.66; O(l) -1.63 2.24 -1.44"}, "doubts": ["Some of these results are doubtful; see the notes after them."], "notes_on_the_results": {"doubts": ["O2*, with the layer, moves an atom of the slab by about 1.9 Å, so it doesn't simply lie on the face as that was cut.", "O2* has a moment, but r²SCAN+rVV10 would make the whole slab a magnet. So that method ran without spin, and its energy includes rev-vdW-DF2's change with spin, of -0.02 eV.", "In rev-vdW-DF2 1 of 4 starts of O2* on the clean face didn't stay as they were. The lowest of those became 2 O*, 1.84 eV below the given state, which may be short-lived.", "On PET-MAD 7 of 40 starts of O2* on the clean face broke up, so it may split as it lands. Its state is only the lowest that stayed whole.", "The layer itself may not last. In rev-vdW-DF2 a structure of it in which one of the slab's atoms left its site lay 0.18 eV lower, and was set aside."]}, "run_times": ["a search for a fragment's layers with the learned potential PET-MAD (97 atoms): 5,657 s on 16 vCPUs (AMD EPYC).", "anneals by molecular dynamics, and relaxations with a learned potential, and not DFT (90 atoms): 47 s on one shared H100.", "relaxations with a learned potential, and not DFT, 2 runs (90 to 92 atoms): 2 s each on one shared H100.", "rev-vdW-DF2 relaxation of a slab in our DFT code, 10 runs (90 to 92 atoms): 143 to 3,153 s each on 16 vCPUs (AMD EPYC, Intel Xeon).", "rev-vdW-DF2 single point on a slab in our DFT code, with a search for lower electronic states, 4 runs (90 to 92 atoms): 31 to 616 s each on 16 vCPUs (AMD EPYC, Intel Xeon).", "a search for a fragment's poses with the learned potential PET-MAD (74 atoms): 314 s on 16 vCPUs (Intel Xeon).", "a search for a fragment's poses among spectators with the learned potential PET-MAD (92 atoms): 741 s on 16 vCPUs (Intel Xeon).", "r²SCAN+rVV10 single point on a slab in our DFT code, with a search for lower electronic states, 2 runs (90 to 92 atoms): 210 to 362 s each on 16 vCPUs (AMD EPYC).", "optB88-vdW single point on a slab in our DFT code, with a search for lower electronic states, 2 runs (90 to 92 atoms): 74 to 435 s each on 16 vCPUs (AMD EPYC).", "RPBE single point on a slab in our DFT code, with a search for lower electronic states, 2 runs (90 to 92 atoms): 51 to 255 s each on 16 vCPUs (AMD EPYC).", "rev-vdW-DF2 force constants of an adsorbate by finite differences in our DFT code (92 atoms): 954 s on 16 vCPUs (Intel Xeon)."]}